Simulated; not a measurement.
{"formula": "BaSeF", "space_group": "C2/m", "property": "quasiparticle band gap", "method": {"name": "G₀W₀ from r²SCAN, without phonons or spin–orbit coupling, but for the values that name the coupling", "program": "dft", "known_error": "In our tests on 44 semiconductors without heavy atoms, none an oxide, G₀W₀ from r²SCAN missed the measured band gap by 0.15 eV on average, and was more often too wide."}, "notes": ["For the gap with spin–orbit coupling, each band edge is moved as the coupling moves it in r²SCAN.", "Excitons absorb light below this gap: by some tens of meV in a covalent semiconductor, by up to several tenths of an eV in an oxide, and by 1 to 4 eV where molecular ions or separate groups, such as NO₂⁻ or VO₄³⁻, hold them.", "The DFT code gives the quasiparticle levels, and our own scripts extrapolate them in plane waves and k-points and interpolate them onto a denser mesh of k-points.", "Coordinates of k are in the reciprocal axes of the conventional cell."], "caution": "Some of these results are doubtful; see the notes after them.", "structure": {"cell": {"a": 6.273, "b": 6.371, "c": 7.453, "beta": 103.78}, "sites": [["Ba", "4i", 0.2073, 0, 0.8008], ["Se", "4i", 0.348, 0, 0.3702], ["F", "4g", 0, 0.238, 0]], "relaxed_in": "r²SCAN+rVV10", "starting_structure": "a calculated one, made by putting other elements into a structure from the Materials Project or the Crystallography Open Database and relaxing it with the learned potential PET-OMat"}, "values": {"band_gap_eV": 4.02, "gap_type": "indirect, but nearly direct", "valence_top_at": "near k = (0.52, 0, 0.15)", "conduction_bottom_at": "near k = (0.63, 0, −0.38)", "least_direct_gap_eV": 4.07, "least_direct_gap_at": "near k = (0.62, 0, −0.38)", "numerical_error_eV": 0.06, "quasiparticle_weight_at_valence_top": 0.8, "quasiparticle_weight_at_conduction_bottom": 0.81, "gap_between_the_same_states_in_r²SCAN_eV": 2.17, "gap_between_the_same_states_with_bare_exchange_eV": 9.1, "band_gap_with_spin_orbit_eV": 4.0, "least_direct_gap_with_spin_orbit_eV": 4.05}, "ground_state": {"method": "r²SCAN+rVV10", "program": "dft", "energy_above_hull_meV_per_atom": 0, "band_gap_eV": 2.15, "magnetic_order": "none"}, "notes_on_the_results": {"notes": ["G₀W₀ starts from r²SCAN without rVV10, whose gap on this structure is 2.17 eV.", "Other k-points, in another valley or along a flat band, lie so near an edge in energy that whether the gap is direct is too close to tell. Taken at face value, the valence band is 0.03 eV lower at a point near k = (0.67, 0, −0.13) than at a point near k = (0.52, 0, 0.15).", "On 64 k-points, with the screening and the empty bands cut off at 100 eV, G₀W₀'s gap is an unconverged 3.98 eV. Extrapolating the mesh, from 32 and 64 points, changes that by +0.01 eV. Extrapolating the basis, by runs with harder PAW files and cutoffs of up to 260 eV on a coarser mesh, and by a remainder that is fitted to higher cutoffs in small cells, changes it by +0.04 eV. An edge lies between the mesh's points, where the correction is interpolated. The numerical error is about ±0.06 eV, mostly from the basis."]}, "run_times": {"this_property": ["G₀W₀@r²SCAN quasiparticle energies with their ground state, 5 runs (6 atoms): from 12 s (4 k-points, 361 bands, 100 eV screening cutoff) to 69 s (4 k-points, 1,410 bands, 260 eV screening cutoff) on 4 vCPUs (Intel Xeon), summing to 2.5 min.", "G₀W₀@r²SCAN quasiparticle energies with their ground state (6 atoms, 4×4×4 k-mesh, 361 bands, 100 eV screening cutoff): 19 s on 16 vCPUs (Intel Xeon).", "r²SCAN+rVV10 single point with band energies, 2 runs (6 atoms, 75 k-points): 9 s (bands at 18 k-points) and 9 s (bands at 5 k-points) on 4 vCPUs (Intel Xeon).", "r²SCAN single point, 2 runs (6 atoms): 6 s (75 k-points) and 12 s (300 k-points) on 4 vCPUs (AMD EPYC).", "r²SCAN single point with band energies, 3 runs (6 atoms, 75 k-points): from 7 s (bands at 31 k-points) to 14 s (bands at 151 k-points) on 4 vCPUs (AMD EPYC), summing to 30 s.", "r²SCAN+SOC single point with band energies (6 atoms, 75 k-points, with a search for the band edges over many further k-points): 19 s on 16 vCPUs (Intel Xeon).", "r²SCAN single point with band energies (6 atoms, 75 k-points, bands at 5 k-points): 7 s on 4 vCPUs (Intel Xeon).", "Together these used 25 vCPU-minutes."]}}